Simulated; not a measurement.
{"material": "Fe(110) on GaPO₄(01−12) (berlinite structure)", "family": "metal films on oxides and halides", "design": {"metal": "Fe(110)", "substrate": "GaPO4(01-12)"}, "interface": "Fe(110) on GaPO₄(01−12) (berlinite structure)", "metal_structure": "bcc", "model": "A clean film on a clean face, at 0 K. It is strained to a common cell with at least six of its atoms to a layer, and never to a smaller one or a multiple of that, even where the two lattices match, so it usually meets the face at many different sites. The work of adhesion is the work to part them, or twice the metal's surface energy if that is less. The contact angle follows from it by the Young–Dupré equation.", "method": "r²SCAN+rVV10 with PAW at 450 eV, in the DFT code. The learned potential PET-MAD searched for the face's reconstruction and the film's placing, and DFT relaxed the lowest that it found, with the ceramic's lower half held and the film's outer layers rigid. There is no dipole correction. Each material's crystal and surface energy, and an insulator's band edges, were calculated once beforehand, and aren't among this design's timed runs.", "check_against_measurements": {"summary": "The work of adhesion was compared with published wetting, mostly read at second hand (Harding 1970, Ogino 1973, Li 1992, Gladkikh 2015, and others). Nearly all is of liquid drops, whose works were divided by 0.78, the median ratio of the liquids' measured tensions to the calculated surface energies. On 46 pairs, changes were 0.73 J/m² off, against 0.84 for predicting none, but changes of substrate alone were no better than predicting none, and Fe, Co and Ni on silica came out about 1 J/m² too low. So the least change is supported only for a change of metal. A single contact angle, fitted to all pairs, does better, at 0.60. Pairs that reacted in the laboratory were left out, though some are allowed here, such as Ti on MgO. The angle was not scored, and the height and the barrier are unchecked. Three pairs that were found later, on Y₂O₃ and BaTiO₃, were missed by 0.4 to 0.6 J/m², and leave those figures nearly as they are. Only 16 of the listed crystals were compared, so the rest are unchecked, as are films of Sb, Bi and compounds.", "properties": {"work of adhesion": {"bar": "missed, with an error in a change of 0.73 J/m² where at most 0.45 was allowed, and 73% of signs right where 80% were needed", "least_change_taken_as_resolved": "0.8 J/m²"}}, "failed": {"a work of adhesion's change between two substrates": "an error in a change of 0.68 J/m², against a bar of 0.45 and 0.60 for predicting no change"}}, "warnings": ["PET-MAD has no spin and distorts iron films, so this placing is little better than random. A defect left in the film can lower the work by about 0.25 J/m².", "The pair was screened for reactions by a potential with no spin, which can miss this metal's."], "work_of_adhesion_J_per_m2": 1.78, "work_to_part_J_per_m2": 1.78, "work_to_part_before_sides_relax_J_per_m2": 3.57, "work_to_part_by_PET_MAD_J_per_m2": 1.68, "given_back_as_sides_relax_J_per_m2": {"film": 0.1, "ceramic": 1.69}, "contact_angle_degrees": 112, "metal_surface_energy_J_per_m2": 2.84, "ceramic_surface_energy_mean_of_both_faces_J_per_m2": 1.03, "first_layer_above_highest_ceramic_atom_angstrom": 1.2, "first_layer_to_nearest_ceramic_atom": {"Fe–O": {"least_angstrom": 1.97, "mean_angstrom": 2.43, "film_atoms": 12, "film_atoms_near_the_least": 7, "near_means_within_angstrom": 0.35}, "Fe–Ga": {"least_angstrom": 2.49, "mean_angstrom": 3.2, "film_atoms": 12, "film_atoms_near_the_least": 4, "near_means_within_angstrom": 0.35}, "Fe–P": {"least_angstrom": 3.08, "mean_angstrom": 3.46, "film_atoms": 12, "film_atoms_near_the_least": 7, "near_means_within_angstrom": 0.35}}, "in_the_top_angstrom_of_a_cell_of_the_bare_face": "5 O", "area_angstrom2": 67.1, "film_principal_strains": [-0.0092, -0.0201], "angle_as_laid_between_film_shortest_in_plane_bond_and_face_shortest_repeat_degrees": 0.0, "k_mesh": [5, 2, 1], "electron_barrier_with_HSE06_edges_eV": 2.71, "ceramic_HSE06_gap_on_its_mesh_eV": 6.73, "barrier_range_over_the_middle_atoms_eV": 1.13, "barrier_definition": "The bulk's HSE06 conduction edge, lined up on the electrostatic potential at the slab's middle atoms, less the slab's r²SCAN+rVV10 Fermi level. The range is the span of those atoms' line-ups. That span is between single sites of a thin, relaxed slab, and isn't the mean's error. In 173 test designs the innermost atoms alone moved the mean by at most about 0.25 eV.", "bulk_HSE06_and_r2SCAN_edges_seconds_on_16_CPUs": 39, "crystals": ["GaPO₄ is indexed in P3121, with a = 4.845 Å, c = 11.027 Å, as DFT relaxed it. It started from the Crystallography Open Database's entry 1518035, which PET-MAD relaxed first."], "structure_relaxed_by_PET_MAD": {"cell_angstrom": [[4.845, 0.0, 0.0], [0.0, 13.857, 0.0], [0.0, 0.0, 27.222]], "elements": ["O", "O", "O", "O", "Ga", "P", "O", "O", "Ga", "P", "O", "O", "P", "Ga", "O", "O", "O", "O", "O", "O", "O", "O", "Ga", "P", "O", "O", "Ga", "P", "O", "O", "P", "Ga", "O", "O", "O", "O", "O", "O", "O", "O", "Ga", "P", "O", "O", "Ga", "P", "O", "O", "P", "Ga", "O", "O", "O", "O", "Fe", "Fe", "Fe", "Fe", "Fe", "Fe", "Fe", "Fe", "Fe", "Fe", "Fe", "Fe", "Fe", "Fe", "Fe", "Fe", "Fe", "Fe", "Fe", "Fe", "Fe", "Fe", "Fe", "Fe", "Fe", "Fe", "Fe", "Fe", "Fe", "Fe", "Fe", "Fe", "Fe", "Fe", "Fe", "Fe", "Fe", "Fe", "Fe", "Fe", "Fe", "Fe", "Fe", "Fe", "Fe", "Fe", "Fe", "Fe"], "positions_angstrom": [[3.423, 12.635, 5.5], [2.491, 5.379, 5.709], [3.351, 7.735, 6.13], [0.711, 1.066, 6.092], [3.597, 4.092, 6.609], [2.58, 11.627, 6.325], [2.189, 10.275, 5.687], [2.703, 2.506, 6.592], [4.74, 13.369, 6.599], [2.809, 6.449, 6.788], [3.576, 11.097, 7.419], [0.46, 3.511, 6.568], [1.225, 2.236, 6.932], [3.256, 9.304, 7.031], [1.346, 12.3, 6.93], [3.885, 5.675, 7.597], [1.622, 6.862, 7.692], [3.688, 13.845, 8.04], [1.105, 1.915, 8.437], [3.729, 8.66, 8.71], [0.649, 10.251, 9.437], [3.189, 3.619, 9.442], [1.326, 6.473, 9.5], [3.752, 13.405, 9.506], [3.016, 12.082, 9.761], [0.376, 4.962, 9.894], [2.193, 2.157, 9.899], [4.608, 9.086, 9.899], [0.376, 13.209, 9.904], [2.961, 6.041, 10.243], [3.769, 4.736, 10.37], [1.33, 11.714, 10.267], [3.15, 0.67, 10.357], [0.637, 7.921, 10.372], [3.689, 9.538, 11.046], [1.144, 2.42, 11.386], [3.683, 4.236, 11.83], [1.413, 11.18, 12.051], [3.154, 12.764, 12.976], [0.666, 5.994, 12.621], [3.684, 8.94, 12.738], [1.346, 1.987, 12.835], [0.568, 0.705, 13.158], [2.746, 7.392, 12.958], [-0.445, 4.623, 13.512], [2.235, 11.597, 13.258], [2.825, 1.774, 13.153], [0.548, 8.519, 13.2], [1.277, 7.173, 13.32], [3.763, 0.396, 14.047], [0.837, 3.17, 13.753], [3.09, 10.351, 13.772], [1.278, 11.863, 14.453], [1.219, 6.854, 14.861], [3.251, 10.228, 15.898], [3.939, 7.963, 16.068], [0.842, 10.737, 16.117], [1.572, 8.398, 16.241], [2.412, 6.115, 16.191], [3.277, 3.821, 16.092], [3.937, 1.509, 16.268], [4.699, 5.689, 15.823], [0.829, 3.3, 15.822], [1.516, 1.012, 16.006], [2.282, 12.613, 15.966], [4.678, 13.084, 16.243], [3.604, 11.725, 17.774], [4.5, 9.467, 17.748], [1.228, 12.108, 17.898], [2.091, 9.842, 17.868], [2.861, 7.489, 17.929], [3.708, 5.179, 17.877], [4.54, 2.945, 17.859], [0.402, 7.096, 17.813], [1.214, 4.801, 17.729], [2.064, 2.527, 17.72], [2.829, 0.175, 17.792], [0.448, 0.592, 17.918], [3.359, 10.451, 19.704], [4.166, 8.142, 19.704], [0.936, 10.451, 19.704], [1.744, 8.142, 19.704], [2.551, 5.832, 19.704], [3.359, 3.523, 19.704], [4.166, 1.213, 19.704], [4.974, 5.832, 19.704], [0.936, 3.523, 19.704], [1.744, 1.213, 19.704], [2.551, 12.761, 19.704], [4.974, 12.761, 19.704], [4.166, 11.606, 21.722], [4.974, 9.296, 21.722], [1.744, 11.606, 21.722], [2.552, 9.296, 21.722], [3.359, 6.987, 21.722], [4.166, 4.678, 21.722], [4.974, 2.368, 21.722], [0.936, 6.987, 21.722], [1.744, 4.678, 21.722], [2.552, 2.368, 21.722], [3.359, 0.059, 21.722], [0.936, 0.059, 21.722]]}, "structure_relaxed_by_DFT": {"cell_angstrom": [[4.845, 0.0, 0.0], [0.0, 13.857, 0.0], [0.0, 0.0, 27.222]], "elements": ["O", "O", "O", "O", "Ga", "P", "O", "O", "Ga", "P", "O", "O", "P", "Ga", "O", "O", "O", "O", "O", "O", "O", "O", "Ga", "P", "O", "O", "Ga", "P", "O", "O", "P", "Ga", "O", "O", "O", "O", "O", "O", "O", "O", "Ga", "P", "O", "O", "Ga", "P", "O", "O", "P", "Ga", "O", "O", "O", "O", "Fe", "Fe", "Fe", "Fe", "Fe", "Fe", "Fe", "Fe", "Fe", "Fe", "Fe", "Fe", "Fe", "Fe", "Fe", "Fe", "Fe", "Fe", "Fe", "Fe", "Fe", "Fe", "Fe", "Fe", "Fe", "Fe", "Fe", "Fe", "Fe", "Fe", "Fe", "Fe", "Fe", "Fe", "Fe", "Fe", "Fe", "Fe", "Fe", "Fe", "Fe", "Fe", "Fe", "Fe", "Fe", "Fe", "Fe", "Fe"], "positions_angstrom": [[3.423, 12.635, 5.5], [2.491, 5.379, 5.709], [3.351, 7.735, 6.13], [0.711, 1.066, 6.092], [3.597, 4.092, 6.609], [2.58, 11.627, 6.325], [2.189, 10.275, 5.687], [2.703, 2.506, 6.592], [4.74, 13.369, 6.599], [2.809, 6.449, 6.788], [3.576, 11.097, 7.419], [0.46, 3.511, 6.568], [1.225, 2.236, 6.932], [3.256, 9.304, 7.031], [1.346, 12.3, 6.93], [3.885, 5.675, 7.597], [1.622, 6.862, 7.692], [3.688, 13.845, 8.04], [1.105, 1.915, 8.437], [3.729, 8.66, 8.71], [0.649, 10.251, 9.437], [3.189, 3.619, 9.442], [1.326, 6.473, 9.5], [3.752, 13.405, 9.506], [3.016, 12.082, 9.761], [0.376, 4.962, 9.894], [2.193, 2.157, 9.899], [4.608, 9.086, 9.899], [0.376, 13.209, 9.904], [2.973, 6.057, 10.194], [3.762, 4.742, 10.363], [1.329, 11.709, 10.308], [3.146, 0.672, 10.346], [0.641, 7.92, 10.368], [3.696, 9.53, 11.044], [1.029, 2.431, 11.285], [3.617, 4.249, 11.806], [1.377, 11.175, 12.091], [3.116, 12.775, 12.964], [0.586, 5.948, 12.703], [3.676, 8.88, 12.725], [1.218, 2.001, 12.742], [0.423, 0.729, 13.05], [2.671, 7.365, 12.757], [-0.636, 4.625, 13.555], [2.274, 11.559, 13.266], [2.703, 1.776, 13.01], [0.498, 8.452, 13.302], [1.275, 7.123, 13.327], [3.64, 0.47, 13.969], [0.75, 3.175, 13.684], [3.196, 10.357, 13.689], [1.421, 11.73, 14.557], [1.462, 6.818, 14.861], [3.66, 10.228, 16.036], [4.597, 7.98, 16.131], [1.227, 10.281, 16.061], [2.214, 8.043, 16.21], [2.97, 5.622, 15.97], [3.716, 3.379, 16.011], [4.504, 1.069, 16.223], [5.3, 5.571, 16.1], [1.28, 3.295, 15.707], [2.101, 1.052, 16.164], [2.875, 12.651, 16.08], [5.278, 12.688, 16.055], [4.502, 11.44, 18.087], [5.344, 9.139, 18.131], [2.081, 11.449, 18.101], [2.927, 9.152, 18.155], [3.708, 6.801, 18.104], [4.5, 4.5, 18.111], [5.346, 2.239, 18.105], [1.288, 6.806, 18.14], [2.079, 4.498, 18.027], [2.908, 2.222, 18.118], [3.692, -0.113, 18.144], [1.268, -0.098, 18.145], [3.701, 10.29, 20.155], [4.508, 7.981, 20.155], [1.278, 10.29, 20.155], [2.086, 7.981, 20.155], [2.893, 5.671, 20.155], [3.701, 3.362, 20.155], [4.508, 1.052, 20.155], [5.316, 5.671, 20.155], [1.278, 3.362, 20.155], [2.086, 1.052, 20.155], [2.893, 12.6, 20.155], [5.316, 12.6, 20.155], [4.508, 11.445, 22.173], [5.316, 9.136, 22.173], [2.086, 11.445, 22.173], [2.894, 9.136, 22.173], [3.701, 6.826, 22.173], [4.508, 4.517, 22.173], [5.316, 2.207, 22.173], [1.278, 6.826, 22.173], [2.086, 4.517, 22.173], [2.894, 2.207, 22.173], [3.701, -0.102, 22.173], [1.278, -0.102, 22.173]]}, "notes_on_the_results": {"warnings": ["The ceramic's top, from which the height is taken, is at its highest O, and 0.50 Å above the bare face's. Of the atoms in its outer 1 Å, 2 of 5 O have risen by 0.46 to 0.50 Å, 2 of 2 Ga have risen by 0.57 to 0.84 Å and 1 of 5 O has sunk by 0.71 Å. The rest have kept their heights within 0.1 Å."]}, "run_times": ["search of a film's placings with PET-MAD (102 atoms): 168 s on 16 vCPUs (AMD EPYC).", "r²SCAN+rVV10 relaxation of a slab (102 atoms): 1,887 s on 60 vCPUs (Intel Xeon).", "r²SCAN+rVV10 relaxation of a slab, 6 runs (48 to 54 atoms): 44 to 691 s each on 16 vCPUs (AMD EPYC, Intel Xeon).", "r²SCAN+rVV10 levels of a slab (102 atoms): 139 s on 60 vCPUs (Intel Xeon)."]}